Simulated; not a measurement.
{"formula": "Cs2AlF5", "space_group": "Pmn2_1", "property": "spin–orbit splittings at the band edges", "method": {"name": "r²SCAN with spin–orbit coupling", "program": "dft", "known_error": "In our tests on 11 semiconductors with no atom heavier than tellurium, r²SCAN's split-off energies were typically 5% under the measured ones (in Carrier and Wei, arXiv:cond-mat/0403409), while its gaps are usually too narrow, and its spin splittings have had only one test against measurement (Sakano et al., arXiv:1205.3005)."}, "notes": ["The bands, and so the gap, were made self-consistent with spin–orbit coupling, with no atom moved.", "Coordinates of k are in the reciprocal axes of the conventional cell.", "The remaining notes are on the crystal's structure and ground state.", "The gap of a halide in r²SCAN is typically 25 to 35% too narrow, by our tests."], "values": {"r²SCAN_gap_without_the_coupling_eV": 6.88, "r²SCAN_gap_with_the_coupling_eV": 6.88, "valence_top_at": "near k = (0.38, 0.5, 0)", "conduction_bottom_at": "Γ", "valence_spin_splitting_meV": 1, "conduction_spin_splitting_meV": 0, "conduction_spin_splitting_coefficient_α_eV_Å": "under 0.05"}, "structure": {"cell": {"a": 6.323, "b": 12.727, "c": 11.46}, "sites": [["Cs", "2a", 0, 0.0096, 0], ["Cs", "2a", 0, 0.2343, 0.3303], ["Cs", "2a", 0, 0.3537, 0.9554], ["Cs", "2a", 0, 0.5618, 0.682], ["Cs", "2a", 0, 0.6644, 0.0372], ["Cs", "2a", 0, 0.819, 0.3317], ["Al", "2a", 0, 0.0899, 0.6649], ["Al", "2a", 0, 0.5281, 0.3241], ["Al", "2a", 0, 0.8775, 0.6716], ["F", "2a", 0, 0.1574, 0.7973], ["F", "2a", 0, 0.4408, 0.1973], ["F", "2a", 0, 0.6184, 0.4459], ["F", "2a", 0, 0.8122, 0.8059], ["F", "2a", 0, 0.9809, 0.5493], ["F", "4b", 0.1867, 0.9849, 0.7282], ["F", "4b", 0.209, 0.1539, 0.5965], ["F", "4b", 0.2031, 0.6089, 0.2559], ["F", "4b", 0.2101, 0.8105, 0.607], ["F", "4b", 0.2032, 0.4479, 0.3924]], "relaxed_in": "r²SCAN", "starting_structure": "a measured one from the Crystallography Open Database"}, "ground_state": {"method": "r²SCAN", "program": "dft", "energy_above_hull_meV_per_atom": 0, "magnetic_order": "none"}, "notes_on_the_results": {"notes": ["Without the coupling, neither edge is a threefold level that lies clear of the other bands, so no split-off energy is given.", "Spins at the valence edge: the band's two branches lie within 1 meV of each other. The edge lies 0.124 Å⁻¹ from the zone-boundary point k = (0.5, 0.5, 0), where time reversal makes them meet, and 6.8 meV higher than the band there. That is more than the splitting, so the edge has been moved by something else, and no linear coefficient describes it.", "Spins at the conduction edge: the band's two branches lie within 1 meV of each other. Near Γ they have no splitting that is linear in k, or one with a coefficient under 0.05 eV Å."]}, "run_times": {"this_property": ["r²SCAN+SOC single point with band energies (48 atoms, 12 k-points, with a search for the band edges over many further k-points): 6.3 min on 16 vCPUs (AMD EPYC)."]}}